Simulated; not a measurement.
{"formula": "YScO3", "space_group": "Ibca", "property": "pair of antisites", "of": {"defect": "Sc and Y on each other's sites", "charge": 0}, "method": {"name": "r²SCAN supercell, relaxed in a fixed cell", "program": "dft", "known_error": "It wasn't checked against measurement; in seven tests a larger cell changed it by up to 0.34 eV, and may change it by more where the two atoms aren't neighbours or leave their sites."}, "notes": ["Two nearby atoms of unlike elements, from among Sc and Y, were exchanged in a supercell of 80 atoms that repeats every 10.2 Å, and all atoms were relaxed in the fixed cell.", "Only the neutral defect was calculated, though in a crystal with a gap a charged one may cost less.", "An element's sites are numbered in the order in which the structure lists them.", "The remaining notes are on the crystal's structure and ground state.", "The gap in r²SCAN is typically 20 to 30% too narrow, by our tests."], "caution": "The crystal's structure or ground state is in some doubt; see the notes after the results.", "structure": {"cell": {"a": 10.187, "b": 10.213, "c": 10.293}, "sites": [["Y", "8d", 0.25, 0.0322, 0], ["Y", "8e", 0, 0.25, 0.0361], ["Sc", "8b", 0.25, 0.25, 0.25], ["Sc", "8c", 0.4626, 0, 0.25], ["O", "16f", 0.1098, 0.1505, 0.8744], ["O", "16f", 0.1163, 0.1082, 0.1616], ["O", "16f", 0.1577, 0.1224, 0.6182]], "relaxed_in": "r²SCAN", "starting_structure": "an ordered model of a disordered alloy, made by putting other elements into a structure from the Materials Project or the Crystallography Open Database and relaxing it with the learned potential PET-OMat"}, "values": {"energy_to_exchange_two_nearby_atoms_eV": -0.08}, "ground_state": {"method": "r²SCAN", "program": "dft", "energy_above_hull_meV_per_atom": 38, "magnetic_order": "none"}, "notes_on_the_results": {"notes": ["The cheapest pair is Sc1–Y1 (3.86 Å), whose exchange takes −0.08 eV. Since that is below zero, the crystal is lower with some atoms exchanged than in this order.", "The mean distance to the atoms that were nearest to each site goes from 2.15 to 2.27 Å with Y on Sc1's site (6 O) and from 2.25 to 2.15 Å with Sc on Y1's site (6 O).", "The crystal's gap in r²SCAN is 4.54 eV, and the swap leaves no level deep in it, and no free electrons or holes.", "A learned potential (PET-OMat) gave DFT its first guesses, and found no other low minimum by pushing the atoms around this pair, leaving aside any in which it goes back. Also relaxed: Sc2–Y1 (3.38 Å), 0.02 eV higher; Sc1–Y1 (3.40 Å), 0.02 eV higher; Sc1–Y2 (3.37 Å), 0.02 eV higher; Sc2–Y2 (3.39 Å), 0.03 eV higher.", "The remaining notes are on the crystal's structure and ground state.", "Another structure of this formula, one from the Materials Project in space group Pnma, lies 23 meV per atom below the crystal."]}, "run_times": {"this_property": ["The learned potential PET-OMat, relaxations of a supercell with an antisite pair (80 atoms, 5 defect positions): 31 s on 16 vCPUs (AMD EPYC).", "r²SCAN relaxation in a fixed cell, 6 runs (80 atoms, 8 k-points): from 29 s to 35 s (both of those: 4 steps) on 16 vCPUs (AMD EPYC), summing to 3.2 min.", "r²SCAN single point, 16 runs: from 14 s (40 atoms, 54 k-points) to 71 s (80 atoms, 3×3×3 k-mesh) on 16 vCPUs (AMD EPYC), summing to 14 min.", "r²SCAN single point (40 atoms, 16 k-points): 12 s on 4 vCPUs (AMD EPYC 9R45).", "Together these used 4.7 vCPU-hours.", "Its runs, timed or not, include those on the perfect crystal."]}}